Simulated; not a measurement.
{"formula": "Na2Li2NpO4", "space_group": "C2/m", "property": "band gap", "method": {"name": "HSE06, without phonons or spin–orbit coupling", "program": "dft", "known_error": "We have no test on such magnets, and in our tests on four magnetic dioxides of actinides HSE06 missed the measured gap by 0.3 eV on average."}, "notes": ["Whether the gap is direct is judged in the zone of the magnetic cell, which is twice as large as the crystal's primitive cell and folds its bands.", "Spin–orbit coupling, which is left out, splits a partly filled f shell, and may change this gap markedly.", "The remaining notes are on the crystal's structure and ground state.", "A partly filled 5f shell has several states in r²SCAN, and a calculation can end in one that is up to 0.1 eV per atom above the lowest, with another gap and another ranking of the magnetic orders.", "The ground state's moments on neptunium are the spins alone, without the orbital moments that spin–orbit coupling brings. The real moments on neptunium, and their order, may be quite different, or they may vanish.", "r²SCAN puts the filled 5f levels of neptunium too high and the empty ones too low, so the real gap may be much wider than r²SCAN's, as it was by 1.5 to 2 eV in our tests of three dioxides.", "r²SCAN can choose the wrong magnetic order, or give one to a crystal that really has none."], "values": {"band_gap_eV": 3.11, "gap_type": "direct", "least_direct_gap_eV": 3.11, "band_gap_with_spin_orbit_eV": null}, "structure": {"cell": {"a": 11.115, "b": 3.409, "c": 7.976, "beta": 127.66}, "sites": [["Na", "4i", 0.1731, 0, 0.7787], ["Li", "4i", 0.3431, 0, 0.6129], ["Np", "2a", 0, 0, 0], ["O", "4i", 0.2205, 0, 0.313], ["O", "4i", 0.4356, 0, 0.124]], "relaxed_in": "r²SCAN", "starting_structure": "a calculated one from the Alexandria database"}, "ground_state": {"method": "r²SCAN", "program": "dft", "energy_above_hull_meV_per_atom": 20, "band_gap_eV": 1.43, "band_gap_with_spin_orbit_eV": 1.3, "magnetic_order": "antiferromagnetic"}, "notes_on_the_results": {"notes": ["HSE06 with spin–orbit coupling isn't set up here for magnets. The change that the coupling makes in r²SCAN would leave a gap of 2.98 eV, but what it does to this partly filled shell there needn't hold in HSE06."]}, "run_times": {"this_property": ["HSE06 single point with band energies, 2 runs (18 atoms, 36 k-points, bands at 9 k-points, spin-polarised): 6.2 to 7.2 min each on 16 vCPUs (AMD EPYC).", "PBEsol+U single point, 2 runs (18 atoms, 18 k-points, spin-polarised): 7 to 26 s each on 4 vCPUs (Intel Xeon).", "PBEsol+U single point (18 atoms, 18 k-points, spin-polarised): 17 s on 16 vCPUs (AMD EPYC).", "PBEsol+U search for the lowest filling of the orbitals (18 atoms, 18 k-points, spin-polarised, light settings): 96 s on 4 vCPUs (Intel Xeon).", "Together these used 3.8 vCPU-hours."]}}